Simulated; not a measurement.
{"formula": "Ge5TeSe4", "space_group": "C2/m", "property": "Seebeck coefficient against doping and temperature", "of": {"carriers": "holes"}, "method": {"name": "Boltzmann equation at a constant relaxation time, on r²SCAN's bands with spin–orbit coupling", "program": "The DFT code and BoltzTraP2 26.3.1", "known_error": "In our tests on six undoped semimetals at 300 K, it had the wrong sign in four, and missed the measured coefficients by 9 to 177 μV/K. In later tests with the DFT code on ScAs and WSi₂, whose bands overlap by over 1 eV, it had the right signs, and missed their small coefficients by up to 7 μV/K. In our tests on 18 doped crystals with gaps under 1 eV in r²SCAN, it missed 76 measured coefficients by 24 μV/K in the median, and nine in ten by under 100."}, "notes": ["BoltzTraP2 interpolated the bands from 621 k-points that symmetry leaves distinct, and misses further points near the edges by about 23 meV.", "The undoped values hang on the gap, and the coefficient above all on the assumption that electrons and holes have the same relaxation time. At 300 K they hold only for a perfect crystal, since a real one's defects can outnumber so few carriers.", "Each mass is that of one parabolic band with as many holes and the same conductivity or Seebeck coefficient. Those are of the holes alone, and count the undoped crystal's own among them.", "The values without an axis are for grains of all orientations side by side. In so low a symmetry the axes are the conductivity's principal ones, which are found anew at each doping and temperature.", "While one sign of carrier conducts, the coefficient depends on how the relaxation time changes with energy, and not on its length. The second set of values has scattering in proportion to the density of states, which in doped crystals missed measurements by more, nearly always falling short, and sometimes had the wrong sign.", "Doping only moves the Fermi level in the static crystal's bands, which is crude at 10²¹ per cm³. Phonon drag and polarons are left out, and whether the crystal can be so doped or so heated isn't calculated."], "caution": "Some of these results are doubtful; see the notes after them.", "structure": {"cell": {"a": 13.344, "b": 4.028, "c": 9.889, "beta": 119.41}, "sites": [["Ge", "2a", 0, 0, 0], ["Ge", "4i", 0.2057, 0, 0.8047], ["Ge", "4i", 0.4012, 0, 0.6166], ["Te", "2c", 0, 0, 0.5], ["Se", "4i", 0.2017, 0, 0.2914], ["Se", "4i", 0.406, 0, 0.1058]], "relaxed_in": "r²SCAN", "starting_structure": "a calculated one from the Alexandria database"}, "values": {"seebeck_coefficient_microvolt_per_K": null}, "ground_state": {"method": "r²SCAN", "program": "dft", "energy_above_hull_meV_per_atom": 104, "magnetic_order": "none"}, "notes_on_the_results": {"notes": ["The interpolation misses further points near the edges by about 23 meV, which is more than our check allows. So the figures are only a guide, and aren't counted as this crystal's values.", "The undoped crystal's own electrons and holes change the coefficient by 10 μV/K or more up to 10¹⁸ per cm³ at 600 K and up to 10¹⁹ at 900 K, and the second set's often at heavier doping and lower temperature too. Those values hang on the gap, and on giving electrons and holes the same relaxation time. r²SCAN usually makes a gap too narrow. HSE06 gives these bands a gap of 0.32 eV.", "The bands have a gap of 0.13 eV, against a gap of 0.18 eV without spin–orbit coupling. A narrow gap or an overlap can change much with the method, and these results with it.", "Within 0.3 eV of their top, the valence bands have maxima at the zone-boundary point k = (1, 0, −0.5) (one valley), at the zone-boundary point k = (0, 0, 0.5) (one valley, 0.01 eV lower) and at the zone-boundary point k = (0.5, 0.5, −0.5) (2 valleys, 0.03 eV lower). Here k is in the reciprocal axes of the conventional cell. Valleys with a barrier of under 15 meV between them count as one.", "A null Seebeck coefficient at one doping is where the Fermi level would lie over 0.5 eV beyond the gap, which wasn't calculated.", "The highest power factor is sought among the dopings of 10¹⁷ to 10²¹ per cm³ that give the coefficient the carriers' own sign, and leave the Fermi level within 0.5 eV of the gap. At 300, 600 and 900 K it is still rising at one of those limits. At 300 and 600 K its coefficient is under 100 μV/K in size, so the carriers' own conduction of heat would leave a poor thermoelectric.", "The remaining notes are on the crystal's structure and ground state.", "In r²SCAN, a gap as narrow as this crystal's is often half the real one, or less."]}, "run_times": {"this_property": ["r²SCAN+SOC single point with band energies, 6 runs (10 atoms, 108 k-points): from 26 s (bands at 34 k-points) to 85 s (bands at 137 k-points) on 16 vCPUs (Intel Xeon), summing to 6.0 min.", "BoltzTraP2, band interpolation and Boltzmann transport (10 atoms, 9 bands, 621 irreducible k-points): 30 s on 4 vCPUs (AMD EPYC).", "BoltzTraP2, band interpolation and search for valleys (10 atoms, 9 bands, 621 irreducible k-points): 25 s on 4 vCPUs (AMD EPYC).", "Together these used 1.7 vCPU-hours."]}}